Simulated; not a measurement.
{"formula": "CaFe3N3", "space_group": "P2_1/m", "property": "band gap", "method": {"name": "HSE06, without phonons or spin–orbit coupling", "program": "dft", "known_error": "In our tests on 44 magnetic insulators of 3d metals, HSE06 missed the measured gap, mostly an edge of absorption, by 0.7 eV on average, and was usually too wide."}, "notes": ["Whether the gap is direct is judged in the zone of the magnetic cell, which is twice as large as the crystal's primitive cell and folds its bands.", "HSE06 can open a false gap in a magnetic chalcogenide, pnictide or intermetallic compound of V, Cr, Fe, Co or Ni that is really a metal, or make a real gap far too wide: in one of our tests three times the measured one.", "The remaining notes are on the crystal's structure and ground state.", "r²SCAN can choose the wrong magnetic order, or give one to a crystal that really has none."], "caution": "The crystal's structure or ground state is in some doubt; see the notes after the results.", "values": {"band_gap_eV": 1.04, "gap_type": "indirect", "least_direct_gap_eV": 1.19}, "structure": {"cell": {"a": 7.7, "b": 3.057, "c": 7.762, "beta": 116.61}, "sites": [["Ca", "2e", 0.1634, 0.25, 0.244], ["Fe", "2e", 0.1276, 0.25, 0.6421], ["Fe", "2e", 0.575, 0.25, 0.2892], ["Fe", "2e", 0.7012, 0.25, 0.0325], ["N", "2e", 0.1307, 0.25, 0.8948], ["N", "2e", 0.5824, 0.25, 0.7557], ["N", "2e", 0.8326, 0.25, 0.4967]], "relaxed_in": "r²SCAN", "starting_structure": "a guess, made by putting other elements into another crystal's structure, and relaxing or resizing it with learned potentials"}, "ground_state": {"method": "r²SCAN", "program": "dft", "energy_above_hull_meV_per_atom": 0, "band_gap_eV": 0.3, "magnetic_order": "antiferromagnetic"}, "notes_on_the_results": {"notes": ["The remaining notes are on the crystal's structure and ground state.", "In its magnetic order, a distortion strains the crystal by up to 0.5% and shifts atoms by up to 0.04 Å, which is averaged out in the structure that is given.", "Calculated moments can open a gap as narrow as this crystal's in one that is really a metal, as r²SCAN's do in TaSe₂, though a real gap may also be wider."]}, "run_times": {"this_property": ["HSE06 single point with band energies (28 atoms, 24 k-points, bands at 8 k-points, spin-polarised): 1.8 min on 16 vCPUs (AMD EPYC)."]}}